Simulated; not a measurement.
{"material": "amorphous Hf₇₀Y₂₂Sr₈ oxide", "nominal_atomic_percent": {"Hf": 24.91, "O": 64.41, "Sr": 2.85, "Y": 7.83}, "how_its_cells_were_made": "The learned potential PET-MAD-S 1.6 cooled 6 melts of about 101 atoms (starting temperature 4100 to 4500 K) at 90 to 99 K/ps, with its pressure corrected to DFT's, to 45% of their starting temperature, and then to 300 K in a few ps. VASP, in r²SCAN+rVV10 without spin, then relaxed each glass's atoms and volume at 0 K. Springs kept the hot anions from pairing. So fast a quench leaves more disorder than a real glass has, and the composition may really crystallise or unmix.", "cell": "Number 3 of 6. One cell's values scatter about the glass's.", "atoms_in_the_cell": {"Hf": 25, "O": 65, "Sr": 3, "Y": 8}, "structure": {"method": "A learned potential's quench, last relaxed in r²SCAN+rVV10 by our DFT code.", "cubic_cell_side_angstrom": 11.014, "positions_angstrom": {"Hf": [[2.43, 10.17, 7.27], [10.23, 7.63, 7.67], [0.12, 5.62, 5.23], [4.98, 3.33, 4.54], [8.07, 9.12, 9.7], [2.92, 9.38, 1.59], [6.08, 10.6, 4.13], [6.31, 4.41, 1.25], [7.85, 0.27, 0.97], [4.71, 1.62, 7.25], [1.26, 2.41, 6.48], [8.21, 2.76, 6.21], [10.52, 2.5, 0.21], [7.6, 5.74, 6.13], [8.61, 8.32, 4.01], [3.93, 6.46, 0.69], [7.45, 2.22, 9.66], [7.24, 7.87, 1.31], [2.56, 0.54, 4.17], [5.29, 8.47, 7.17], [10.32, 4.05, 8.41], [9.71, 0.46, 4.47], [2.03, 0.9, 9.98], [10.81, 10.12, 1.51], [9.37, 3.97, 3.17]], "O": [[0.95, 8.69, 7.32], [5.88, 6.38, 1.63], [9.28, 9.33, 8.18], [1.22, 3.36, 8.3], [6.67, 3.97, 5.48], [4.09, 3.41, 6.51], [7.36, 6.85, 4.59], [2.1, 5.94, 0.11], [6.04, 1.25, 10.87], [2.66, 9.81, 5.24], [1.66, 2.66, 10.98], [3.89, 8.44, 10.99], [3.31, 7.6, 2.36], [1.14, 8.76, 0.81], [6.58, 0.58, 2.44], [4.19, 4.32, 0.97], [10.7, 5.66, 7.25], [10.89, 7.34, 9.47], [3.37, 0.17, 0.45], [9.16, 4.7, 5.16], [10.75, 3.07, 2.06], [6.7, 8.84, 2.96], [5.55, 9.12, 5.37], [5.64, 6.41, 6.88], [6.6, 9.58, 0.32], [2.6, 9.99, 9.31], [1.5, 4.15, 5.52], [8.2, 6.96, 7.64], [8.02, 0.14, 9.67], [3.43, 8.16, 7.46], [2.84, 1.08, 6.25], [10.9, 5.35, 3.25], [8.9, 7.46, 2.26], [3.46, 2.24, 3.45], [5.94, 3.16, 2.71], [8.23, 4.26, 7.77], [9.09, 9.51, 0.52], [7.89, 7.17, 10.51], [9.51, 2.23, 9.19], [8.53, 0.84, 6.31], [4.07, 5.02, 4.26], [10.0, 7.5, 5.42], [0.8, 1.52, 4.56], [8.81, 2.32, 4.25], [6.79, 4.04, 10.34], [8.47, 2.14, 0.52], [5.47, 1.24, 5.23], [6.26, 8.73, 8.87], [4.19, 10.59, 3.01], [10.27, 2.67, 6.74], [4.6, 10.55, 7.65], [8.07, 10.22, 4.52], [6.59, 2.09, 7.81], [1.12, 0.67, 8.09], [2.47, 5.74, 8.35], [9.47, 0.46, 2.29], [10.43, 4.36, 10.38], [3.65, 1.83, 9.04], [8.17, 4.78, 1.9], [1.73, 6.79, 5.2], [1.54, 10.57, 2.68], [4.74, 6.01, 9.92], [0.19, 0.5, 10.98], [10.79, 10.55, 5.88], [10.34, 9.38, 3.43]], "Sr": [[10.57, 6.44, 0.68], [2.02, 4.07, 2.63], [5.03, 7.22, 3.95]], "Y": [[2.84, 4.19, 9.78], [2.07, 7.66, 9.35], [0.82, 8.77, 4.92], [4.72, 1.48, 1.68], [3.23, 5.58, 6.4], [4.88, 10.27, 9.97], [6.72, 5.93, 9.11], [9.92, 0.35, 7.88]]}}, "density": {"method": "The volume that VASP's r²SCAN+rVV10 gave after the learned potential's quench.", "known_error": "It was 4% from the measured density (root mean square) in 45 oxide glasses and dense films.", "g_per_cm3": 8.05}, "thermal_conductivity": {"method": "Calculated by the harmonic theory of Allen and Feldman, in r²SCAN+rVV10 without spin, by our plane-wave PAW DFT code. That relaxed the cell's atoms again at its volume, to 0.003 eV/Å, and found its force constants by perturbation theory, at 500 eV and Γ. They were interpolated to 4×4×4 wavevectors, with the long-ranged forces of the Born charges. A mode's diffusivity sums its couplings to the others by the heat flux, and we gave that sum's delta function a Gaussian's standard deviation of 1 meV, which is four spacings of the lower half of the modes. The modes have Bose–Einstein statistics, and the structure is frozen at every temperature. Anharmonicity, the long free paths of sound waves, any electrons' heat and a film's interfaces are left out.", "known_error": "It usually reads low, and it failed its check on films. For about 55 bulk oxide glasses at room temperature, it gave a median 0.8 of the measured value, and 0.65 to 1.1 for eight in ten. About a quarter of those were measured as diffusivities, which we multiplied by our own heat capacities. For 19 oxide and nitride films the median was 0.8 too, but that range was 0.5 to 1.6, and it predicted the changes between one laboratory's films no better than assuming none. In–Zn and In–Ga–Zn oxides read 0.45 to 0.75, and no oxide of Hf or Zr could be checked. Other temperatures are nearly unchecked, and the cold values can be much lower still, as Si₃N₄'s was at 100 K.", "at_300_k_w_per_m_k": 0.782, "along_x_y_and_z_at_300_k_w_per_m_k": [0.746, 0.813, 0.785], "by_temperature_w_per_m_k": {"100 K": 0.396, "150 K": 0.542, "200 K": 0.65, "250 K": 0.727, "300 K": 0.782, "400 K": 0.849, "500 K": 0.885, "600 K": 0.907}}, "dielectric_response": {"method": "Perturbation theory in r²SCAN+rVV10 by our DFT code, on a shifted 2×2×2 mesh, with the ions' part from the harmonic modes at Γ. One soft mode can dominate that part in a cell.", "known_error": "These weren't themselves checked against measurements. In 356 oxide cells both constants were a median 2% above those of a method in VASP, whose static constant erred by about 25% against measured oxides. That one was 1.6 to 1.8 times too high for five of nine films with much La or Zr, and only 0.4 to 0.6 of the four highest measured constants, those of Nb₂O₅, SrTa₂O₆, LaLuO₃ and a bismuth borate.", "electronic_dielectric_constant": 4.11, "static_dielectric_constant": 20.0, "mean_born_charges_e": {"Hf": 4.88, "O": -2.47, "Sr": 2.71, "Y": 3.83}}, "run_times": ["r²SCAN+rVV10 relaxation, perturbation theory with a field and Allen–Feldman sums in our DFT code (101 atoms): 860 s on 16 vCPUs (AMD EPYC)."]}